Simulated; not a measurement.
{"formula": "Sr2ZnPdO5", "space_group": "Cmc2_1", "property": "point defect", "of": {"defect": "Li on Sr's site", "site": ["Sr", "4a", 0, 0.0998, 0]}, "method": {"name": "HSE06 supercell at one k-point, with the atoms held where r²SCAN left them after a search in PBEsol, and corrected for its size", "program": "VASP 6.6.1, with our DFT code for the band gap and the permittivities, and pydefect 0.10.1 for the correction"}, "notes": ["Charges from +1 to −1 were calculated, in a supercell of 90 atoms whose images lie 10.3 Å apart. There, at one mean-value k-point, away from Γ, VASP relaxed eleven defect structures with PBEsol, and then, with r²SCAN, the best at each charge that the defect held. A relaxation stops, often at its first step in the second functional, once it is predicted to gain under 4 meV more in the first or 8 meV in the second, and that gain is counted. One that runs out of steps may have up to 50 meV left. The size correction (after Kumagai and Oba) uses a static permittivity of 12.5 to 17.6 by axis. Of two sites it is on the one that is lowest at a charge of −1, by 0.43 eV in PBEsol. Its other charges were started only there, and on another site its levels may differ.", "This Li has no valence electron left to give once the defect's charge is −1, so at +1 the further holes are on the host's atoms. Only the nearest neighbours are listed, so longer bonds may be left out.", "The remaining notes are on the crystal's structure and ground state.", "The gap of an oxide of Zn, Cd, In or tetravalent Sn in r²SCAN is often half the real one."], "caution": "Some of these results are doubtful; see the notes after them.", "structure": {"cell": {"a": 3.28, "b": 14.184, "c": 10.296}, "sites": [["Sr", "4a", 0, 0.0998, 0], ["Sr", "4a", 0, 0.1297, 0.3717], ["Zn", "4a", 0, 0.4496, 0.2193], ["Pd", "4a", 0, 0.2174, 0.6521], ["O", "4a", 0, 0.0723, 0.6232], ["O", "4a", 0, 0.2745, 0.0289], ["O", "4a", 0, 0.2989, 0.2735], ["O", "4a", 0, 0.358, 0.678], ["O", "4a", 0, 0.4989, 0.3881]], "relaxed_in": "r²SCAN", "starting_structure": "a calculated one from the Alexandria database"}, "values": {"host_band_gap_eV": 1.92, "stable_charges": [1, -1], "transition_levels": [{"charges": "+1/-1", "above_valence_band_eV": 0.8, "below_conduction_band_eV": 1.12}]}, "ground_state": {"method": "r²SCAN", "program": "our DFT code", "energy_above_hull_meV_per_atom": 63, "magnetic_order": "none"}, "notes_on_the_results": {"notes": ["VASP then ran HSE06 on four of the defect's structures and on the perfect cell, with the atoms held. Those are the states that were stable in r²SCAN or might become so, and the hybrid hasn't tested any other charge. The valence-band top is the perfect cell's highest level, moved by r²SCAN's step from its k-point to the true top, and the gap of 1.9 eV is HSE06's by our DFT code.", "As the Fermi level rises through the gap, the defect's charge goes from +1 to −1. (+1/−1) lies 0.80 eV above the valence-band top and 1.12 eV below the conduction-band bottom. It takes more than one electron at once (negative U), and there the charge 0 lies 0.40 eV higher.", "Counting from the valence-band top, the study from r²SCAN's energies, in the same gap, has (+1/−1) at 0.77 eV.", "At a charge of −1, it has 3 O at 1.96 to 2.09 Å, where Sr had 6 O at 2.44 to 2.75 Å (of which 3 O are now 2.95 to 3.32 Å away), and lies 0.8 Å off the site. At a charge of +1, it has 5 O at 2.03 to 2.29 Å, where Sr had 6 O at 2.44 to 2.75 Å (of which 1 O is now 3.10 Å away), and lies 0.7 Å off the site, and 2 O atoms have moved 1.0 Å towards the defect's site, and two O have formed a bond of 1.53 Å.", "At a charge of +1, HSE06 leaves a force of 1.0 eV/Å, net of any in the perfect cell, on an atom, so that state might gain up to some tenths of an eV by relaxing."], "on_the_method": {"known_error": "Only two deep acceptors' levels were checked, which were 0.06 and 0.13 eV deeper than measured."}}, "run_times": {"this_property": ["Our DFT code, r²SCAN single point (18 atoms, 81 k-points): 49 s on 4 vCPUs (Intel Xeon).", "Our DFT code, HSE06 single point with band energies (18 atoms, 80 k-points, bands at 4 k-points): 2.2 min on 16 vCPUs (AMD EPYC).", "Our DFT code, r²SCAN single point with band energies (18 atoms, 80 k-points, bands at 4 k-points): 23 s on 4 vCPUs (Intel Xeon).", "Our DFT code, r²SCAN DFPT Γ-point phonons, permittivity and Born charges with their ground state (18 atoms, 120 k-points, further k-points of its own for the field's response): 76 s on 16 vCPUs (AMD EPYC).", "pydefect, finite-size charge corrections, 28 runs: 2 to 3 s each on 4 vCPUs, summing to 66 s.", "Its runs, timed or not, include those on the perfect crystal, and the semilocal search for the defect's structures."]}}